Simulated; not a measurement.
{"formula": "AgInSn", "space_group": "P1", "property": "plasma frequency and Fermi velocity", "method": {"name": "r²SCAN", "program": "The DFT code and BoltzTraP2 26.3.1", "known_error": "In our tests on 28 metals, its plasma frequencies missed the measured ones by 13% in the median and were mostly too high, most of all in the magnets Fe and FeSn, at 1.7 and 2.6 times the measured."}, "notes": ["BoltzTraP2 interpolated the bands from 6122 irreducible k-points. The sums over the Fermi surface are at 300 K, without spin–orbit coupling. The plasma frequency is Drude's, unscreened. All electrons are taken to have one mean free path λ, which isn't calculated. Correlations that make electrons heavier are left out.", "The remaining notes are on the crystal's structure and ground state.", "r²SCAN puts grey tin, the reference for Sn, about 0.1 eV per atom too far below white tin, the metal (against the real difference in Mehl et al., arXiv:2010.07168). So a metal's formation energy can be about 0.1 eV too high for each Sn atom, as our fit to measured intermetallics also finds, with a wide scatter. That changes its energy above the hull only where elemental Sn is a competing phase."], "values": {"plasma_frequency_eV": 5.67, "rms_fermi_velocity_1e5_m_per_s": 9.48, "resistivity_times_mean_free_path_1e-16_ohm_m2": 15.5, "lowest_plasma_frequency_eV": 4.74, "highest_plasma_frequency_eV": 6.11, "resistivity_times_mean_free_path_along_best_axis_1e-16_ohm_m2": 13.4, "resistivity_times_mean_free_path_along_worst_axis_1e-16_ohm_m2": 20.3}, "structure": {"cell": {"a": 4.403, "b": 5.326, "c": 7.125, "alpha": 78.39, "beta": 72.03, "gamma": 65.83}, "sites": [["Ag", "1a", 0, 0, 0], ["Ag", "1a", 0.3001, 0.7628, 0.6355], ["In", "1a", 0.321, 0.1036, 0.2551], ["In", "1a", 0.5605, 0.1805, 0.6971], ["Sn", "1a", 0.7372, 0.5927, 0.9328], ["Sn", "1a", 0.975, 0.6673, 0.38]], "relaxed_in": "r²SCAN", "starting_structure": "a calculated one from the Alexandria database"}, "ground_state": {"method": "r²SCAN", "program": "dft", "energy_above_hull_meV_per_atom": 96, "magnetic_order": "none"}, "notes_on_the_results": {"notes": ["The plasma frequency is 6.11 eV at 10° from the normal to the bc plane, 6.04 at 11° from b and 4.74 at 12° from the normal to the ab plane, with a root mean square of 5.67. On their own k-mesh, these sums have 0.33 states per eV and atom at the Fermi level.", "The resistivity times λ is 13.4 × 10⁻¹⁶ Ω m² at 5° from a, 14.3 at 20° from the normal to the ac plane and 20.3 at 15° from the normal to the ab plane, with a harmonic mean of 15.5.", "The remaining notes are on the crystal's structure and ground state.", "The crystal's structure is within 0.1 Å of space group Cm.", "Another structure of this formula, one from Alexandria in space group Ima2, lies 7 meV per atom below the crystal."]}, "run_times": {"this_property": ["r²SCAN single point with band energies, 10 runs (6 atoms, 360 k-points): from 15 s (bands at 298 k-points) to 95 s (bands at 2,041 k-points) on 16 vCPUs (Intel Xeon), summing to 6.3 min.", "BoltzTraP2, band interpolation and Boltzmann transport, 3 runs (6 atoms, 5 bands): from 6 s (298 irreducible k-points) to 22 s (2,143 irreducible k-points) on 4 vCPUs (AMD EPYC), summing to 37 s.", "BoltzTraP2, band interpolation and Boltzmann transport (6 atoms, 5 bands, 6,122 irreducible k-points): 1.7 min on 32 vCPUs (AMD EPYC).", "Together these used 2.6 vCPU-hours."]}}